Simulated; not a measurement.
{"formula": "CsFeBr4", "space_group": "Pnma", "property": "infrared spectrum", "method": {"name": "r²SCAN+U+rVV10 (U = 2.5 eV on Fe), from the harmonic vibrations at Γ and the Born charges, with those charges from Berry phases, and with the electronic permittivity in HSE06", "program": "dft", "known_error": "In our tests of r²SCAN on 200 measured infrared and Raman lines of 41 crystals, half of the frequencies were within 1.6% and nine in ten within 7%, soft ones worst, but no intensity was compared with a measurement; none of those tests was on a magnet."}, "notes": ["In our tests HSE06's electronic permittivity was 5% below the measured one in MnO, and 7 to 25% below PBEsol+U's in four oxides.", "By symmetry, the optical modes are 11Ag + 7B1g + 11B2g + 7B3g, seen in Raman spectra alone; 10B1u + 6B2u + 10B3u, seen in infrared spectra alone; and 7Au, seen in neither.", "Only a few kinds of bond are examined in naming a mode's motion, so it may also stretch others.", "The lines are at their harmonic, transverse frequencies, and a negative one is imaginary. Stability away from Γ wasn't calculated. Intensities are areas, averaged over directions and for a mole of the formula as it's written. A relative one has the largest as 100, and is null where symmetry forbids the line. Brackets give the direction of the field that is absorbed. Only the main shares of the kinetic energy are given.", "The remaining notes are on the crystal's structure and ground state.", "A real form can lie above another if it is made at high pressure or temperature. DFT can also misrank two forms, as r²SCAN puts rutile above anatase, and hcp Co above bcc.", "In our tests on five chlorides and bromides, the gap in r²SCAN with a U was up to 1.5 eV too narrow.", "r²SCAN+U+rVV10 can choose the wrong magnetic order, or give one to a crystal that really has none."], "caution": "Some of these results are doubtful; see the notes after them.", "values": {"infrared_active_lines": 26, "strongest_line_cm-1": 282, "its_intensity_km_per_mol": 140, "total_intensity_km_per_mol": 476, "highest_polar_longitudinal_frequency_cm-1": 318, "lines": [{"frequency_cm-1": -10, "symmetry": "B2u (∥ b)", "relative_intensity": 3, "raman_active": false, "kinetic_energy": "Br 80%, Cs 19%", "motion": "turns FeBr₄ groups"}, {"frequency_cm-1": 10, "symmetry": "B3u (∥ a)", "relative_intensity": 1, "raman_active": false, "kinetic_energy": "Br 88%", "motion": "turns FeBr₄ groups"}, {"frequency_cm-1": 12, "symmetry": "B1g", "relative_intensity": null, "raman_active": true, "kinetic_energy": "Br 64%, Cs 34%"}, {"frequency_cm-1": 12, "symmetry": "B3g", "relative_intensity": null, "raman_active": true, "kinetic_energy": "Br 60%, Cs 37%"}, {"frequency_cm-1": 13, "symmetry": "Au", "relative_intensity": null, "raman_active": false, "kinetic_energy": "Br 58%, Cs 41%"}, {"frequency_cm-1": 14, "symmetry": "Ag", "relative_intensity": null, "raman_active": true, "kinetic_energy": "Br 85%", "motion": "turns FeBr₄ groups"}, {"frequency_cm-1": 16, "symmetry": "B1u (∥ c)", "relative_intensity": 2, "raman_active": false, "kinetic_energy": "Br 79%, Cs 17%", "motion": "turns FeBr₄ groups"}, {"frequency_cm-1": 23, "symmetry": "B2g", "relative_intensity": null, "raman_active": true, "kinetic_energy": "Br 57%, Cs 34%"}, {"frequency_cm-1": 27, "symmetry": "Au", "relative_intensity": null, "raman_active": false, "kinetic_energy": "Br 86%", "motion": "turns FeBr₄ groups"}, {"frequency_cm-1": 27, "symmetry": "B1g", "relative_intensity": null, "raman_active": true, "kinetic_energy": "Br 83%"}, {"frequency_cm-1": 31, "symmetry": "Au", "relative_intensity": null, "raman_active": false, "kinetic_energy": "Br 86%", "motion": "shifts FeBr₄ groups"}, {"frequency_cm-1": 31, "symmetry": "B3g", "relative_intensity": null, "raman_active": true, "kinetic_energy": "Br 79%", "motion": "shifts FeBr₄ groups"}, {"frequency_cm-1": 32, "symmetry": "Ag", "relative_intensity": null, "raman_active": true, "kinetic_energy": "Cs 59%, Br 35%"}, {"frequency_cm-1": 33, "symmetry": "B2g", "relative_intensity": null, "raman_active": true, "kinetic_energy": "Br 82%"}, {"frequency_cm-1": 35, "symmetry": "B3g", "relative_intensity": null, "raman_active": true, "kinetic_energy": "Br 60%, Cs 40%", "motion": "turns FeBr₄ groups"}, {"frequency_cm-1": 37, "symmetry": "B2u (∥ b)", "relative_intensity": 2, "raman_active": false, "kinetic_energy": "Br 86%", "motion": "turns FeBr₄ groups"}, {"frequency_cm-1": 40, "symmetry": "B3u (∥ a)", "relative_intensity": 0, "raman_active": false, "kinetic_energy": "Cs 63%, Br 33%"}, {"frequency_cm-1": 41, "symmetry": "Ag", "relative_intensity": null, "raman_active": true, "kinetic_energy": "Cs 50%, Br 47%"}, {"frequency_cm-1": 41, "symmetry": "B3u (∥ a)", "relative_intensity": 0, "raman_active": false, "kinetic_energy": "Br 62%, Cs 29%", "motion": "shifts FeBr₄ groups"}, {"frequency_cm-1": 43, "symmetry": "Au", "relative_intensity": null, "raman_active": false, "kinetic_energy": "Br 65%, Cs 33%"}, {"frequency_cm-1": 44, "symmetry": "B1g", "relative_intensity": null, "raman_active": true, "kinetic_energy": "Br 64%, Cs 35%", "motion": "turns FeBr₄ groups"}, {"frequency_cm-1": 45, "symmetry": "B3g", "relative_intensity": null, "raman_active": true, "kinetic_energy": "Br 91%", "motion": "turns FeBr₄ groups"}, {"frequency_cm-1": 45, "symmetry": "Ag", "relative_intensity": null, "raman_active": true, "kinetic_energy": "Br 54%, Cs 33%", "motion": "shifts FeBr₄ groups"}, {"frequency_cm-1": 46, "symmetry": "B2g", "relative_intensity": null, "raman_active": true, "kinetic_energy": "Br 52%, Cs 41%"}, {"frequency_cm-1": 47, "symmetry": "B1g", "relative_intensity": null, "raman_active": true, "kinetic_energy": "Br 74%, Cs 22%"}, {"frequency_cm-1": 49, "symmetry": "B1u (∥ c)", "relative_intensity": 8, "raman_active": false, "kinetic_energy": "Cs 52%, Br 43%"}, {"frequency_cm-1": 50, "symmetry": "B2u (∥ b)", "relative_intensity": 8, "raman_active": false, "kinetic_energy": "Br 57%, Cs 40%"}, {"frequency_cm-1": 54, "symmetry": "B2g", "relative_intensity": null, "raman_active": true, "kinetic_energy": "Br 71%, Cs 25%"}, {"frequency_cm-1": 54, "symmetry": "B1u (∥ c)", "relative_intensity": 0, "raman_active": false, "kinetic_energy": "Cs 81%, Br 16%"}, {"frequency_cm-1": 55, "symmetry": "B1u (∥ c)", "relative_intensity": 1, "raman_active": false, "kinetic_energy": "Br 84%"}, {"frequency_cm-1": 63, "symmetry": "B2g", "relative_intensity": null, "raman_active": true, "kinetic_energy": "Cs 50%, Br 45%"}, {"frequency_cm-1": 67, "symmetry": "B1u (∥ c)", "relative_intensity": 0, "raman_active": false, "kinetic_energy": "Br 88%", "motion": "bends FeBr₄ groups"}, {"frequency_cm-1": 67, "symmetry": "Ag", "relative_intensity": null, "raman_active": true, "kinetic_energy": "Br 87%", "motion": "bends FeBr₄ groups"}, {"frequency_cm-1": 68, "symmetry": "B3u (∥ a)", "relative_intensity": 9, "raman_active": false, "kinetic_energy": "Br 52%, Cs 44%"}, {"frequency_cm-1": 70, "symmetry": "B3u (∥ a)", "relative_intensity": 3, "raman_active": false, "kinetic_energy": "Br 75%, Cs 21%", "motion": "bends FeBr₄ groups"}, {"frequency_cm-1": 70, "symmetry": "B2u (∥ b)", "relative_intensity": 0, "raman_active": false, "kinetic_energy": "Br 99%", "motion": "bends FeBr₄ groups"}, {"frequency_cm-1": 72, "symmetry": "Ag", "relative_intensity": null, "raman_active": true, "kinetic_energy": "Br 60%, Cs 33%"}, {"frequency_cm-1": 74, "symmetry": "B2g", "relative_intensity": null, "raman_active": true, "kinetic_energy": "Br 61%, Cs 31%", "motion": "bends FeBr₄ groups"}, {"frequency_cm-1": 74, "symmetry": "B3g", "relative_intensity": null, "raman_active": true, "kinetic_energy": "Br 94%", "motion": "bends FeBr₄ groups"}, {"frequency_cm-1": 76, "symmetry": "B1g", "relative_intensity": null, "raman_active": true, "kinetic_energy": "Br 96%", "motion": "bends FeBr₄ groups"}, {"frequency_cm-1": 77, "symmetry": "Au", "relative_intensity": null, "raman_active": false, "kinetic_energy": "Br 88%", "motion": "bends FeBr₄ groups"}, {"frequency_cm-1": 81, "symmetry": "Au", "relative_intensity": null, "raman_active": false, "kinetic_energy": "Br 84%", "motion": "bends FeBr₄ groups"}, {"frequency_cm-1": 86, "symmetry": "B2u (∥ b)", "relative_intensity": 1, "raman_active": false, "kinetic_energy": "Br 81%, Fe 19%", "motion": "bends FeBr₄ groups"}, {"frequency_cm-1": 89, "symmetry": "B1g", "relative_intensity": null, "raman_active": true, "kinetic_energy": "Br 83%, Fe 16%", "motion": "bends FeBr₄ groups"}, {"frequency_cm-1": 90, "symmetry": "B1u (∥ c)", "relative_intensity": 0, "raman_active": false, "kinetic_energy": "Br 85%", "motion": "bends FeBr₄ groups"}, {"frequency_cm-1": 91, "symmetry": "Ag", "relative_intensity": null, "raman_active": true, "kinetic_energy": "Br 88%", "motion": "bends FeBr₄ groups"}, {"frequency_cm-1": 92, "symmetry": "B3g", "relative_intensity": null, "raman_active": true, "kinetic_energy": "Br 82%, Fe 17%", "motion": "bends FeBr₄ groups"}, {"frequency_cm-1": 95, "symmetry": "B2g", "relative_intensity": null, "raman_active": true, "kinetic_energy": "Br 83%", "motion": "bends FeBr₄ groups"}, {"frequency_cm-1": 95, "symmetry": "B3u (∥ a)", "relative_intensity": 0, "raman_active": false, "kinetic_energy": "Br 81%, Fe 18%", "motion": "bends FeBr₄ groups"}, {"frequency_cm-1": 98, "symmetry": "Ag", "relative_intensity": null, "raman_active": true, "kinetic_energy": "Br 77%", "motion": "bends FeBr₄ groups"}, {"frequency_cm-1": 98, "symmetry": "B1u (∥ c)", "relative_intensity": 0, "raman_active": false, "kinetic_energy": "Br 78%", "motion": "bends FeBr₄ groups"}, {"frequency_cm-1": 100, "symmetry": "B3u (∥ a)", "relative_intensity": 3, "raman_active": false, "kinetic_energy": "Br 79%, Fe 16%", "motion": "bends FeBr₄ groups"}, {"frequency_cm-1": 101, "symmetry": "B2g", "relative_intensity": null, "raman_active": true, "kinetic_energy": "Br 84%", "motion": "bends FeBr₄ groups"}, {"frequency_cm-1": 204, "symmetry": "B3u (∥ a)", "relative_intensity": 0, "raman_active": false, "kinetic_energy": "Br 100%", "motion": "stretches Fe–Br symmetrically"}, {"frequency_cm-1": 205, "symmetry": "B2g", "relative_intensity": null, "raman_active": true, "kinetic_energy": "Br 100%", "motion": "stretches Fe–Br symmetrically"}, {"frequency_cm-1": 209, "symmetry": "Ag", "relative_intensity": null, "raman_active": true, "kinetic_energy": "Br 100%", "motion": "stretches Fe–Br symmetrically"}, {"frequency_cm-1": 209, "symmetry": "B1u (∥ c)", "relative_intensity": 0, "raman_active": false, "kinetic_energy": "Br 100%", "motion": "stretches Fe–Br symmetrically"}, {"frequency_cm-1": 281, "symmetry": "Au", "relative_intensity": null, "raman_active": false, "kinetic_energy": "Fe 66%, Br 34%", "motion": "stretches Fe–Br antisymmetrically"}, {"frequency_cm-1": 282, "symmetry": "B2u (∥ b)", "relative_intensity": 100, "raman_active": false, "kinetic_energy": "Fe 66%, Br 34%", "motion": "stretches Fe–Br antisymmetrically"}, {"frequency_cm-1": 287, "symmetry": "B1g", "relative_intensity": null, "raman_active": true, "kinetic_energy": "Fe 65%, Br 35%", "motion": "stretches Fe–Br antisymmetrically"}, {"frequency_cm-1": 287, "symmetry": "Ag", "relative_intensity": null, "raman_active": true, "kinetic_energy": "Fe 66%, Br 34%", "motion": "stretches Fe–Br antisymmetrically"}, {"frequency_cm-1": 288, "symmetry": "B1u (∥ c)", "relative_intensity": 89, "raman_active": false, "kinetic_energy": "Fe 67%, Br 33%", "motion": "stretches Fe–Br antisymmetrically"}, {"frequency_cm-1": 289, "symmetry": "B3g", "relative_intensity": null, "raman_active": true, "kinetic_energy": "Fe 66%, Br 34%", "motion": "stretches Fe–Br antisymmetrically"}, {"frequency_cm-1": 294, "symmetry": "B3u (∥ a)", "relative_intensity": 0, "raman_active": false, "kinetic_energy": "Fe 64%, Br 36%", "motion": "stretches Fe–Br antisymmetrically"}, {"frequency_cm-1": 302, "symmetry": "B2g", "relative_intensity": null, "raman_active": true, "kinetic_energy": "Fe 66%, Br 34%", "motion": "stretches Fe–Br antisymmetrically"}, {"frequency_cm-1": 302, "symmetry": "B3u (∥ a)", "relative_intensity": 96, "raman_active": false, "kinetic_energy": "Fe 68%, Br 32%", "motion": "stretches Fe–Br antisymmetrically"}, {"frequency_cm-1": 303, "symmetry": "Ag", "relative_intensity": null, "raman_active": true, "kinetic_energy": "Fe 68%, Br 32%", "motion": "stretches Fe–Br antisymmetrically"}, {"frequency_cm-1": 307, "symmetry": "B2g", "relative_intensity": null, "raman_active": true, "kinetic_energy": "Fe 68%, Br 32%", "motion": "stretches Fe–Br antisymmetrically"}, {"frequency_cm-1": 314, "symmetry": "B1u (∥ c)", "relative_intensity": 8, "raman_active": false, "kinetic_energy": "Fe 68%, Br 32%", "motion": "stretches Fe–Br antisymmetrically"}]}, "structure": {"cell": {"a": 12.092, "b": 7.429, "c": 9.785}, "sites": [["Cs", "4c", 0.1803, 0.25, 0.1784], ["Fe", "4c", 0.0726, 0.25, 0.6918], ["Br", "4c", 0.2345, 0.25, 0.5592], ["Br", "4c", 0.4089, 0.25, 0.9361], ["Br", "8d", 0.0815, -0.002, 0.8369]], "relaxed_in": "r²SCAN+U+rVV10 (U = 2.5 eV on Fe)", "starting_structure": "a measured one from the Crystallography Open Database"}, "ground_state": {"method": "r²SCAN+U+rVV10", "program": "dft", "energy_above_hull_meV_per_atom": 11, "magnetic_order": "antiferromagnetic"}, "notes_on_the_results": {"notes": ["The second strongest line, at 302 cm⁻¹, is 96% as strong as the strongest, so a small error could make them change places.", "The Born charges, as means over directions and each element's atoms, are 1.38 for Cs, 2.23 for Fe and −0.90 for Br. A line's dipole needn't follow from the mean Born charges, since their principal values run from −1.87 to −0.39 for Br.", "The lowest vibration at Γ, at 10i cm⁻¹, is too near zero to tell whether the crystal would distort.", "The remaining notes are on the crystal's structure and ground state.", "Another structure of this formula, one built by analogy with a form of CsFeI₄, in space group P2_1/c, lies 10 meV per atom below the crystal."]}, "run_times": {"this_property": ["r²SCAN+U+rVV10 finite-difference Γ-point phonons with their ground state (24 atoms, 24 k-points, spin-polarised): 12 min on 16 vCPUs (AMD EPYC).", "r²SCAN+U+rVV10 single point with Berry-phase polarisation, 23 runs (24 atoms, 36 k-points, spin-polarised): 23 to 69 s each on 16 vCPUs, summing to 15 min.", "HSE06 single point (24 atoms, 8 k-points, spin-polarised): 69 s on 16 vCPUs (AMD EPYC).", "HSE06 DFPT permittivity and Born charges with their ground state (24 atoms, 8 k-points, further k-points of its own for the field's response, spin-polarised): 18 min on 32 vCPUs (Intel Xeon).", "Together these used 17 vCPU-hours."]}}